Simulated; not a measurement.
{"formula": "MgBeSi2P4", "space_group": "I-4", "property": "shifts of the vibrations at Γ with pressure", "method": {"name": "harmonic modes at Γ, from force constants by perturbation theory in r²SCAN, in cells with 2% less and more volume, with the shape and atoms relaxed", "program": "The DFT code, with our own scripts for the modes and their slopes", "known_error": "In our tests on 14 insulators without moments, half of 62 measured slopes, all under 10 cm⁻¹ per GPa, were met within 0.4, and nine in ten within 1.1."}, "notes": ["A Grüneisen parameter is −d ln ν/d ln V, and a slope is that times the frequency over the bulk modulus, both at zero pressure and 0 K.", "In our tests, two codes' Grüneisen parameters differed by up to 0.15 for lines above 170 cm⁻¹, and mostly by up to 0.4 for those from 90 to 150, and none under 90 was compared. For a line near 90 cm⁻¹ that pressure softens fast, they were −5.9 and −4.4.", "Polar modes are taken at their transverse frequencies.", "The remaining notes are on the crystal's structure and ground state.", "The gap in r²SCAN is typically 20 to 30% too narrow, by our tests."], "values": {"highest_mode_slope_cm-1_per_GPa": 8.2, "highest_mode_gruneisen_parameter": 1.39, "least_gruneisen_parameter_of_modes_from_50_cm-1": -1.2, "modes": [{"frequency_cm-1": 151, "symmetry": "E", "allowed_in": "Raman and infrared", "gruneisen_parameter": -1.2, "slope_cm-1_per_GPa": -2.1, "kinetic_energy_and_motion": "P 57%, Mg 26%"}, {"frequency_cm-1": 185, "symmetry": "B", "allowed_in": "Raman and infrared", "gruneisen_parameter": -0.13, "slope_cm-1_per_GPa": -0.3, "kinetic_energy_and_motion": "Mg 44%, P 36%, Si 20%"}, {"frequency_cm-1": 229, "symmetry": "E", "allowed_in": "Raman and infrared", "gruneisen_parameter": -0.15, "slope_cm-1_per_GPa": -0.4, "kinetic_energy_and_motion": "P 56%, Si 37%"}, {"frequency_cm-1": 239, "symmetry": "B", "allowed_in": "Raman and infrared", "gruneisen_parameter": -0.21, "slope_cm-1_per_GPa": -0.6, "kinetic_energy_and_motion": "P 51%, Si 33%, Be 17%"}, {"frequency_cm-1": 311, "symmetry": "A", "allowed_in": "Raman", "gruneisen_parameter": 1.24, "slope_cm-1_per_GPa": 4.4, "kinetic_energy_and_motion": "P 100%"}, {"frequency_cm-1": 333, "symmetry": "A", "allowed_in": "Raman", "gruneisen_parameter": 0.93, "slope_cm-1_per_GPa": 3.5, "kinetic_energy_and_motion": "P 100%"}, {"frequency_cm-1": 376, "symmetry": "E", "allowed_in": "Raman and infrared", "gruneisen_parameter": 1.28, "slope_cm-1_per_GPa": 5.5, "kinetic_energy_and_motion": "Mg 54%, P 31%"}, {"frequency_cm-1": 382, "symmetry": "A", "allowed_in": "Raman", "gruneisen_parameter": 1.12, "slope_cm-1_per_GPa": 4.9, "kinetic_energy_and_motion": "P 100%; stretches Si–P"}, {"frequency_cm-1": 411, "symmetry": "B", "allowed_in": "Raman and infrared", "gruneisen_parameter": 1.13, "slope_cm-1_per_GPa": 5.3, "kinetic_energy_and_motion": "P 45%, Mg 43%"}, {"frequency_cm-1": 430, "symmetry": "B", "allowed_in": "Raman and infrared", "gruneisen_parameter": 1.52, "slope_cm-1_per_GPa": 7.4, "kinetic_energy_and_motion": "P 54%, Si 40%; stretches Si–P"}, {"frequency_cm-1": 445, "symmetry": "E", "allowed_in": "Raman and infrared", "gruneisen_parameter": 1.34, "slope_cm-1_per_GPa": 6.8, "kinetic_energy_and_motion": "Si 54%, P 32%; stretches Si–P"}, {"frequency_cm-1": 461, "symmetry": "E", "allowed_in": "Raman and infrared", "gruneisen_parameter": 1.79, "slope_cm-1_per_GPa": 9.4, "kinetic_energy_and_motion": "Be 37%, P 33%, Si 30%; stretches Si–P and Be–P"}, {"frequency_cm-1": 485, "symmetry": "B", "allowed_in": "Raman and infrared", "gruneisen_parameter": 1.3, "slope_cm-1_per_GPa": 7.2, "kinetic_energy_and_motion": "Si 56%, P 33%; stretches Si–P"}, {"frequency_cm-1": 496, "symmetry": "E", "allowed_in": "Raman and infrared", "gruneisen_parameter": 1.52, "slope_cm-1_per_GPa": 8.6, "kinetic_energy_and_motion": "Be 36%, P 34%, Si 30%; stretches Si–P and Be–P"}, {"frequency_cm-1": 519, "symmetry": "B", "allowed_in": "Raman and infrared", "gruneisen_parameter": 1.39, "slope_cm-1_per_GPa": 8.2, "kinetic_energy_and_motion": "Be 62%, P 24%; stretches Be–P"}], "bulk_modulus_GPa": 88, "percent_change_of_axes_for_1_percent_of_volume": {"a": 0.35, "c": 0.3}}, "structure": {"cell": {"a": 5.368, "c": 10.417}, "sites": [["Mg", "2a", 0, 0, 0], ["Be", "2c", 0, 0.5, 0.25], ["Si", "2b", 0, 0, 0.5], ["Si", "2d", 0, 0.5, 0.75], ["P", "8g", 0.2288, 0.2354, 0.3657]], "relaxed_in": "r²SCAN", "starting_structure": "a calculated one from the Open Quantum Materials Database"}, "ground_state": {"method": "r²SCAN", "program": "dft", "energy_above_hull_meV_per_atom": 54, "magnetic_order": "none"}, "notes_on_the_results": {"notes": ["A separate calculation of its harmonic spectrum, by frozen waves, found no imaginary mode at its own wavevectors."]}, "run_times": {"this_property": ["r²SCAN relaxation in a fixed cell, 5 runs (8 atoms, 245 k-points): from 6 s (1 step) to 10 s (3 steps) on 16 vCPUs (AMD EPYC), summing to 37 s.", "r²SCAN DFPT Γ-point phonons with their ground state, 3 runs (8 atoms, 5×5×5 k-mesh): 11 to 12 s each on 16 vCPUs (AMD EPYC), summing to 35 s.", "Together these used 19 vCPU-minutes."]}}